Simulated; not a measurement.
{"material": "amorphous Ti₉₂Nb₈ oxide", "nominal_atomic_percent": {"Nb": 2.63, "O": 67.11, "Ti": 30.26}, "how_its_cells_were_made": "The learned potential PET-MAD-S 1.6 cooled 6 melts of about 100 atoms (starting temperature 2900 to 3000 K) at 63 to 67 K/ps, with its pressure corrected to DFT's, to 45% of their starting temperature, and then to 300 K in a few ps. VASP, in r²SCAN+rVV10 without spin, then relaxed each glass's atoms and volume at 0 K. Springs kept the hot anions from pairing. So fast a quench leaves more disorder than a real glass has, and the composition may really crystallise or unmix.", "cell": "Number 2 of 6. One cell's values scatter about the glass's.", "atoms_in_the_cell": {"Nb": 4, "O": 68, "Ti": 29}, "structure": {"method": "A learned potential's quench, last relaxed in r²SCAN+rVV10 by our DFT code.", "cubic_cell_side_angstrom": 10.499, "positions_angstrom": {"Nb": [[9.33, 8.89, 1.57], [2.43, 3.83, 2.75], [7.2, 5.09, 3.2], [9.82, 1.02, 9.98]], "O": [[9.38, 2.39, 0.76], [0.87, 5.06, 8.24], [4.0, 7.36, 2.7], [9.63, 7.99, 3.12], [3.95, 6.32, 0.01], [7.26, 1.17, 6.46], [8.67, 5.88, 1.63], [2.9, 9.27, 8.61], [7.49, 6.44, 6.89], [6.1, 0.1, 8.89], [10.38, 0.04, 1.5], [1.35, 6.91, 4.09], [8.53, 2.69, 5.19], [2.65, 5.82, 6.26], [6.75, 1.1, 0.82], [4.6, 0.14, 6.55], [0.15, 4.77, 0.09], [2.78, 8.69, 0.44], [3.86, 8.45, 5.07], [0.09, 8.1, 0.43], [2.19, 5.35, 1.49], [8.88, 5.11, 4.06], [6.41, 7.19, 9.42], [6.17, 4.1, 4.41], [3.5, 5.2, 3.71], [0.22, 2.67, 6.29], [2.03, 2.05, 2.14], [5.65, 2.81, 9.87], [5.47, 9.32, 3.0], [5.18, 9.16, 0.03], [4.08, 2.16, 4.73], [0.46, 2.54, 9.18], [4.09, 3.79, 1.86], [5.12, 6.47, 5.51], [6.09, 5.64, 1.44], [9.1, 6.56, 9.01], [1.91, 0.56, 7.07], [4.69, 8.05, 7.68], [9.82, 0.67, 7.84], [8.83, 3.92, 7.6], [6.85, 6.88, 3.59], [7.97, 4.53, 10.08], [2.69, 2.99, 7.27], [7.66, 8.1, 0.84], [10.03, 1.72, 3.52], [2.94, 4.02, 9.58], [6.59, 1.39, 3.93], [2.27, 9.72, 2.73], [1.59, 0.67, 4.63], [2.08, 7.05, 9.15], [10.46, 8.73, 8.15], [3.63, 1.51, 9.31], [1.81, 3.41, 4.67], [0.14, 5.12, 5.58], [8.06, 10.26, 2.75], [4.45, 0.53, 1.53], [0.32, 4.1, 2.79], [7.64, 8.97, 7.94], [5.39, 2.88, 7.02], [6.62, 9.03, 5.55], [4.97, 5.13, 8.18], [7.67, 3.55, 1.99], [8.22, 1.97, 9.13], [9.49, 10.35, 5.37], [1.67, 8.79, 6.16], [8.62, 10.01, 10.21], [9.71, 7.74, 5.9], [1.09, 0.18, 9.71]], "Ti": [[9.55, 4.23, 1.48], [2.48, 1.86, 5.59], [1.12, 0.68, 2.82], [10.14, 3.5, 4.64], [8.76, 7.57, 7.48], [8.57, 0.9, 4.26], [1.91, 1.61, 8.64], [6.27, 0.37, 2.5], [3.72, 9.17, 1.93], [10.12, 6.71, 4.48], [5.76, 2.53, 5.3], [6.33, 10.23, 7.0], [5.06, 0.89, 10.3], [9.63, 4.82, 8.93], [1.22, 8.65, 9.56], [3.33, 9.28, 6.79], [8.95, 2.17, 7.09], [4.45, 3.44, 8.49], [5.69, 6.48, 7.2], [6.97, 9.04, 9.74], [4.15, 5.74, 1.75], [7.36, 6.23, 0.25], [7.4, 2.77, 0.1], [1.99, 5.39, 10.06], [3.07, 6.74, 4.7], [4.0, 7.95, 9.56], [5.68, 8.05, 4.43], [1.54, 4.5, 6.64], [0.29, 9.86, 6.63]]}}, "density": {"method": "The volume that VASP's r²SCAN+rVV10 gave after the learned potential's quench.", "known_error": "It was 4% from the measured density (root mean square) in 45 oxide glasses and dense films.", "g_per_cm3": 4.09}, "thermal_conductivity": {"method": "Calculated by the harmonic theory of Allen and Feldman, in r²SCAN+rVV10 without spin, by our plane-wave PAW DFT code. That relaxed the cell's atoms again at its volume, to 0.003 eV/Å, and found its force constants by perturbation theory, at 500 eV and Γ. They were interpolated to 4×4×4 wavevectors, with the long-ranged forces of the Born charges. A mode's diffusivity sums its couplings to the others by the heat flux, and we gave that sum's delta function a Gaussian's standard deviation of 1.2 meV, which is four spacings of the lower half of the modes. The modes have Bose–Einstein statistics, and the structure is frozen at every temperature. Anharmonicity, the long free paths of sound waves, any electrons' heat and a film's interfaces are left out.", "known_error": "It usually reads low, and it failed its check on films. For about 55 bulk oxide glasses at room temperature, it gave a median 0.8 of the measured value, and 0.65 to 1.1 for eight in ten. About a quarter of those were measured as diffusivities, which we multiplied by our own heat capacities. For 19 oxide and nitride films the median was 0.8 too, but that range was 0.5 to 1.6, and it predicted the changes between one laboratory's films no better than assuming none. In–Zn and In–Ga–Zn oxides read 0.45 to 0.75, and no oxide of Hf or Zr could be checked. Other temperatures are nearly unchecked, and the cold values can be much lower still, as Si₃N₄'s was at 100 K.", "at_300_k_w_per_m_k": 1.14, "along_x_y_and_z_at_300_k_w_per_m_k": [1.18, 1.15, 1.08], "by_temperature_w_per_m_k": {"100 K": 0.509, "150 K": 0.747, "200 K": 0.921, "250 K": 1.05, "300 K": 1.14, "400 K": 1.25, "500 K": 1.31, "600 K": 1.35}}, "dielectric_response": {"method": "Perturbation theory in r²SCAN+rVV10 by our DFT code, on a shifted 2×2×2 mesh, with the ions' part from the harmonic modes at Γ. One soft mode can dominate that part in a cell.", "known_error": "These weren't themselves checked against measurements. In 356 oxide cells both constants were a median 2% above those of a method in VASP, whose static constant erred by about 25% against measured oxides. That one was 1.6 to 1.8 times too high for five of nine films with much La or Zr, and only 0.4 to 0.6 of the four highest measured constants, those of Nb₂O₅, SrTa₂O₆, LaLuO₃ and a bismuth borate.", "electronic_dielectric_constant": 5.63, "static_dielectric_constant": 30.7, "mean_born_charges_e": {"Nb": 6.61, "O": -2.66, "Ti": 5.33}}, "run_times": ["r²SCAN+rVV10 relaxation, perturbation theory with a field and Allen–Feldman sums in our DFT code (101 atoms): 475 s on 16 vCPUs (AMD EPYC)."]}